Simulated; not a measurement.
{"formula": "YNi3Sn2", "space_group": "P-62m", "property": "Mössbauer parameters", "of": {"nucleus": "119Sn"}, "method": {"name": "r²SCAN", "program": "dft", "known_error": "In our tests its isomer shifts missed 27 measured ones by 0.12 mm/s on average, and its splittings were typically a quarter off, and too large for tin(II)."}, "notes": ["The parameters are for atoms at rest. Velocities are for the γ ray of 23.87 keV. The splitting has the sign of eQVzz, for the excited level's tabulated quadrupole moment Q of −132 mb (Stone, IAEA, INDC(NDS)-0833, 2021). A site's number counts its element's sites in the structure's order.", "The isomer shift is against CaSnO₃ or SnO₂, from the density at the nucleus by a straight line that is fitted to the measured shifts of 27 sites. How well it ranks similar crystals hasn't been tested.", "Spin–orbit coupling is left out, which can move the gradients at and beside Sn. In our tests it moved some heavy elements' by next to nothing, and Bi's in Bi₂Se₃ by over half."], "structure": {"cell": {"a": 9.219, "c": 4.221}, "sites": [["Y", "1a", 0, 0, 0], ["Y", "2d", "1/3", "2/3", 0.5], ["Ni", "3g", 0.2917, 0, 0.5], ["Ni", "6j", 0.1659, 0.7911, 0], ["Sn", "3f", 0.468, 0, 0], ["Sn", "3g", 0.7424, 0, 0.5]], "relaxed_in": "r²SCAN", "starting_structure": "a calculated one from the Materials Project"}, "values": {"sites": {"Sn1": {"isomer_shift_mm_per_s": 1.51, "quadrupole_splitting_mm_per_s": -0.88, "Vzz_1e21_V_per_m2": 10.3, "asymmetry": 0.43, "Vzz_axis": "along c"}, "Sn2": {"isomer_shift_mm_per_s": 1.59, "quadrupole_splitting_mm_per_s": -1.8, "Vzz_1e21_V_per_m2": 21.8, "asymmetry": 0, "Vzz_axis": "at right angles to c"}}, "mean_isomer_shift_mm_per_s": 1.55}, "ground_state": {"method": "r²SCAN", "program": "dft", "energy_above_hull_meV_per_atom": 7, "magnetic_order": "none"}, "notes_on_the_results": {"notes": ["By Löwdin's projections, Sn1's valence shell holds 1.39 s and 3.21 p electrons, of which the p orbital along the axis of Vzz holds 1.02 electrons, and the two across it 1.09 each on average; Sn2's valence shell holds 1.39 s and 3.14 p electrons, of which the p orbital along the axis of Vzz holds 0.92 electrons, and the two across it 1.11 each on average. These counts move charge from anions to cations, so they compare only between sites with like neighbours, and to about 0.03 electron. In our tests an imbalance of under 0.2 electron followed the gradient poorly. In a few test crystals an s electron was worth about +3.6 mm/s of shift, and a p electron −0.4."]}, "run_times": {"this_property": ["r²SCAN single point with electric field gradients, 2 runs (18 atoms): 23 s (432 k-points) and 31 s (735 k-points) on 16 vCPUs (AMD EPYC).", "r²SCAN single point (18 atoms, 432 k-points): 48 s on 16 vCPUs (Intel Xeon).", "Together these used 27 vCPU-minutes."]}}